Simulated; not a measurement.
{"formula": "NiAuZn", "space_group": "I4mm", "property": "relaxed structure and formation energy", "method": {"name": "r²SCAN", "program": "our DFT code", "known_error": "On alloys and other crystals with few anions or none in our tests, it missed measured formation enthalpies by 0.05 eV per atom and volumes by 1.5% on average. Its competing phases and elements may have used any of our builds. Put on one zero, their energies agreed within 0.13 meV per atom in nine of ten, but about one magnetic run in fifty ended in another state."}, "notes": ["A learned potential took the relaxation's first steps, and DFT finished it. No distortion of lower symmetry was looked for, except any that an order of spins or orbitals brings, so the crystal may be unstable against one.", "The values with spin–orbit coupling rest on a further run, with no atom moved. All the others leave it out. In our tests on six compounds, our DFT code and VASP differed by 0.01 eV per atom on average in the coupling's effect on the formation energy.", "The hull is built from a list of measured and predicted phases of these elements, in the same method. Most of those were relaxed by a learned potential and then loosely by DFT, which in a few left the potential's cell as it was.", "In our tests the cohesive energies of 22 transition metals missed by 0.4 eV per atom on average, and a compound carries its elements' errors in proportion.", "The states at the Fermi level are averaged over about 0.1 eV.", "The formation energy is relative to ferromagnetic fcc Ni, fcc Au and hcp Zn.", "Our list of phases has no other structure of this formula, so none was compared."], "structure": {"cell": {"a": 2.819, "c": 10.35}, "sites": [["Ni", "2a", 0, 0, 0], ["Au", "2a", 0, 0, 0.3249], ["Zn", "2a", 0, 0, 0.6403]], "relaxed_in": "r²SCAN", "before_relaxation": {"source": "a calculated one from the Alexandria database", "space_group": "I4mm", "cell": {"a": 2.857, "c": 10.491}, "sites": [["Ni", "2a", 0, 0, 0], ["Au", "2a", 0, 0, 0.3252], ["Zn", "2a", 0, 0, 0.6406]]}}, "values": {"formation_energy_eV_per_atom": -0.114, "energy_above_hull_meV_per_atom": 65, "cohesive_energy_eV_per_atom": 3.3, "band_gap_eV": 0.0, "states_at_fermi_level_per_eV_per_atom": 0.37, "unenhanced_sommerfeld_coefficient_mJ_per_K2_per_mol_of_atoms": 0.88, "density_g_per_cm3": 12.97, "volume_Å3_per_atom": 13.71, "magnetic_order": "none", "formation_energy_with_spin_orbit_eV_per_atom": -0.124, "band_gap_with_spin_orbit_eV": 0.0, "states_at_fermi_level_with_spin_orbit_per_eV_per_atom": 0.39, "dimensions_of_bonding": 3, "is_polar": true, "nearest_neighbours_Å": {"Ni–Zn": 2.47, "Ni–Au": 2.69}, "neighbours": {"Ni": "4 Zn at 2.47 Å, 4 Au at 2.69 Å and 4 Ni at 2.82 Å [cuboctahedron]", "Au": "4 Ni at 2.69 Å, 4 Zn at 2.76 Å and 4 Au at 2.82 Å [cuboctahedron]", "Zn": "4 Ni at 2.47 Å, 4 Au at 2.76 Å and 4 Zn at 2.82 Å [cuboctahedron]"}, "lowest_mixture_of_other_formulas": [{"formula": "Au3Zn", "space_group": "Cmce", "share_of_atoms": 0.444, "formation_energy_eV_per_atom": -0.149, "structure_is_from": "the Materials Project"}, {"formula": "NiZn", "space_group": "P4/mmm", "share_of_atoms": 0.444, "formation_energy_eV_per_atom": -0.254, "structure_is_from": "the Materials Project"}, {"formula": "Ni", "share_of_atoms": 0.111}], "energy_above_that_mixture_meV_per_atom": 65}, "notes_on_the_results": {"notes": ["No lower state came from starting with parallel or opposed spins."]}, "run_times": {"relaxation_and_ground_state": ["The learned potential PET-OMat, first guess at the structure, which DFT may not use (3 atoms): 12 s on 4 vCPUs (AMD EPYC).", "Our DFT code, r²SCAN single point, 8 runs: from 5 s (3 atoms, 243 k-points, spin-polarised) to 54 s (3 atoms, 800 k-points, spin-polarised, light settings) on 4 vCPUs (Intel Xeon), summing to 2.7 min.", "Our DFT code, r²SCAN relaxation (3 atoms, 972 k-points, 7 steps): 12 s on 4 vCPUs (Intel Xeon).", "Our DFT code, r²SCAN relaxation (3 atoms, 6,561 k-points, 6 steps): 24 s on 16 vCPUs (Intel Xeon).", "Our DFT code, r²SCAN single point with band energies (3 atoms, 1,125 k-points, bands at 544 k-points): 23 s on 4 vCPUs (Intel Xeon).", "Our DFT code, r²SCAN single point with density of states (3 atoms, 4,000 k-points): 33 s on 4 vCPUs (Intel Xeon).", "Our DFT code, r²SCAN+SOC single point with density of states (3 atoms, 4,000 k-points): 17 s on 16 vCPUs (Intel Xeon).", "Together these used 27 vCPU-minutes."]}}